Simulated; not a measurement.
{"formula": "ScAsO4", "space_group": "I4_1/amd", "property": "point defect", "of": {"defect": "Pm on Sc's site"}, "method": {"name": "HSE06 supercell at one k-point, with the atoms held where r²SCAN left them after a search in PBEsol, and corrected for its size, with the 4f electrons of Pm held in the core, as many as Pm³⁺ has", "program": "VASP 6.6.1, with our DFT code for the band gap and the permittivities, and pydefect 0.10.1 for the correction", "known_error": "This sort of defect wasn't checked systematically, but donors' levels deeper than 0.1 eV were 0.3 eV from measured ones on average, and anion vacancies' 0.5 eV; any level at which the 4f shell of Pm gains or loses an electron is missing, and so is any charge that needs one."}, "notes": ["Charges from +2 to −2 were calculated, in a supercell of 72 atoms whose images lie 9.5 Å apart. There, at one mean-value k-point, away from Γ, VASP relaxed 16 defect structures with PBEsol, and then, with r²SCAN, the best at each charge that the defect held. A relaxation stops, often at its first step in the second functional, once it is predicted to gain under 4 meV more in the first or 8 meV in the second, and that gain is counted. One that runs out of steps may have up to 50 meV left. The size correction (after Kumagai and Oba) uses a static permittivity of 11.9 to 14.4 by axis.", "An electron that might trap itself beside it wasn't sought.", "The remaining notes are on the crystal's structure and ground state.", "The gap in r²SCAN is typically 20 to 30% too narrow, by our tests."], "caution": "Some of these results are doubtful; see the notes after them.", "structure": {"origin_choice": 2, "cell": {"a": 6.725, "c": 6.119}, "sites": [["Sc", "4a", 0, 0.75, 0.125], ["As", "4b", 0, 0.25, 0.375], ["O", "16h", 0, 0.0631, 0.1918]], "relaxed_in": "r²SCAN", "starting_structure": "a calculated one from the Materials Project"}, "values": {"stable_charges": null, "transition_levels": null}, "ground_state": {"method": "r²SCAN", "program": "our DFT code", "energy_above_hull_meV_per_atom": 0, "magnetic_order": "none"}, "notes_on_the_results": {"notes": ["VASP then ran HSE06 on four of the defect's structures and on the perfect cell, with the atoms held. Those are the states that were stable in r²SCAN or might become so, and the hybrid hasn't tested any other charge. The valence-band top is the perfect cell's highest level, moved by r²SCAN's step from its k-point to the true top, and the gap of 6.0 eV is HSE06's by our DFT code.", "Its levels in HSE06 aren't settled, since the study in r²SCAN, with self-interaction taken out, traps a hole on it, and the hybrid binds it less than that study does, and by under 0.6 eV if at all, on a structure from that study.", "Counting from the valence-band top, the study from r²SCAN's energies, in the same gap, has (+1/0) at 0.61 eV; (0/−2) at 4.84 eV. That study's energy at a charge of +1 isn't plain r²SCAN's, whose self-interaction tends to spread a carrier. The trapped hole's energy is taken from its orbital, as calculated in the same structure without that carrier. Not all of that study's levels are settled.", "These further numbers aren't settled. By HSE06's own states, at +1, 0, −1 and −2, (+1/0) lies 0.27 eV above the valence-band top, and (0/−2) lies 0.99 eV below the conduction-band bottom."]}, "run_times": {"this_property": ["Our DFT code, r²SCAN single point (12 atoms, 4×4×4 k-mesh): 9 s on 4 vCPUs (Intel Xeon Platinum 8488C).", "Our DFT code, HSE06 single point with band energies (12 atoms, 32 k-points, bands at 1 k-point): 15 s on 16 vCPUs (AMD EPYC).", "Our DFT code, r²SCAN single point with band energies (12 atoms, 5×5×5 k-mesh, bands at 4 k-points): 7 s on 4 vCPUs (AMD EPYC).", "Our DFT code, r²SCAN DFPT Γ-point phonons, permittivity and Born charges with their ground state (12 atoms, 4×4×4 k-mesh, further k-points of its own for the field's response): 42 s on 4 vCPUs (Intel Xeon 6975P-C).", "pydefect, finite-size charge corrections, 23 runs: 2 to 4 s each on 4 vCPUs, summing to 48 s.", "Its runs, timed or not, include those on the perfect crystal, and the semilocal search for the defect's structures."]}}